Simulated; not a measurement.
{"material": "Pmmn Cu₃Al(100) on Fm-3m Th(110)", "family": "joints between two conductors", "design": {"substrate": "Th", "film": "Cu3Al", "fit": 1}, "method": "One abrupt interface between two stoichiometric slabs in vacuum, at 0 K, with the film strained to the substrate. Indices are on the axes of each space group's standard setting. Each crystal was relaxed beforehand in r²SCAN+rVV10 in VASP. The learned potential PET-MAD ranked its faces and endings, and with D3 chose the arrangement, and but for magnetic metals and some other magnets set the film's thinning and inner displacements and each slab's far face, which DFT holds as they are. r²SCAN+rVV10 in our DFT code (PAW, 480 eV, dipole correction) relaxed up to 6 Å on each side of the interface, and the same atoms of each slab alone, for up to three pairs of endings. The values are those of the pair with the highest work of separation less the cost of its two cuts, which is the potential's less what the bare slabs gain in DFT.", "check_against_measurements": {"summary": "The works were compared with published values for 30 pairs. The 6 pairs of solid elements, whose values rest on estimated surface energies, were 0.27 J/m² off (root mean square), but the 24 of a metal on a carbide, nitride or boride, mostly measured as liquid drops and then raised by 28% (the median by which the solid metals' calculated surface energies exceed their liquids' measured surface tensions), were 1.3 J/m² too high on average, and their differences hardly beat predicting none (1.15 against 1.26 J/m²). The work functions of 41 faces, nearly all of elements, were 0.31 eV off, and 0.11 eV too low on average. Works between other compounds, and the distance, are unchecked. About a fifth of the library was added after this comparison: most of its magnets, ordered alloys and semimetals, every crystal of over 24 atoms, and those with Pr, Nd or a noble gas.", "properties": {"work of separation": {"bar": "missed, with an error in a change of 1.18 J/m², against a bar of 0.45 and 1.44 for predicting no change", "least_change_taken_as_resolved": "1.45 J/m²"}, "contact potential": {"bar": "missed, with an error in a change of 0.41 eV, against a bar of 0.30 and 0.82 for predicting no change", "least_change_taken_as_resolved": "0.45 eV"}}}, "warnings": ["Nothing tests how far the two crystals would react in time, or whether this interface could be grown. Other faces, endings or oxygen contents can give very different values."], "substrate": {"formula": "Th", "space_group": "Fm-3m", "lattice_lengths_A": [5.022, 5.022, 5.022], "face": "(110)", "cells_in_the_ending": 1, "outer_planes_before_relaxing": "Th, Th at 1.8 Å", "bare_work_function_eV": 3.16}, "film": {"formula": "Cu3Al", "space_group": "Pmmn", "lattice_lengths_A": [4.175, 5.096, 4.498], "face": "(100)", "cells_in_the_ending": 1, "outer_planes_before_relaxing": "Cu₃Al, Cu₃Al at 2.1 Å", "on_the_relaxed_bare_face": "each element's outermost atom lies at a depth of 0.0 Å for Al and 0.1 Å for Cu", "note": "The lattice lengths are the unstrained crystal's, and the bare levels the strained film's.", "bare_work_function_eV": 4.92}, "fit": "4 cells of Cu₃Al(100) on 5 of Th(110), with [010] along [001], in 89.2 Å² and 131 atoms; the film is strained by −1.3% and −1.5% in the plane and +0.8% along its normal", "values": {"work_of_separation_J_per_m2": 2.47, "shortest_distance_across_A": 2.69, "contact_potential_eV": 1.76}, "standard_errors": {}, "definitions": {"work_of_separation_J_per_m2": "The energy to part the interface into two relaxed slabs, with the film still strained.", "shortest_distance_across_A": "The shortest distance between an atom of the substrate and one of the film.", "contact_potential_eV": "The film's work function less the substrate's, on the bare faces that join."}, "search": ["the learned potential PET-MAD, with D3's dispersion, relaxed 32 placings, and has a work of separation of 2.78 J/m² for this one", "Cu₃Al ends, before relaxing and in one cell of its face, in Cu₃Al, Cu₃Al at 2.1 Å"], "other_endings": [], "bonding": "shortest distance across 2.69 Å (Cu–Th, the film's atom first); contacts within 1.17 times their covalent radii and 0.7 Å of both atoms' shortest: Cu–Th 14.6 per nm² at 2.69–3.12 Å, Al–Th 11.2 per nm² at 3.35–3.82 Å", "structure": {"cell_A": [[0.0, 5.022, 0.0], [-17.755, 0.0, 0.0], [0.0, 0.0, 36.0]], "symbols": "Th Th Th Th Th Th Th Th Th Th Th Th Th Th Th Th Th Th Th Th Th Th Th Th Th Th Th Th Th Th Th Th Th Th Th Cu Cu Cu Al Cu Cu Cu Al Cu Cu Cu Al Cu Cu Cu Al Cu Cu Cu Al Cu Cu Cu Al Cu Cu Cu Al Cu Cu Cu Al Cu Cu Cu Al Cu Cu Cu Al Cu Cu Cu Al Cu Cu Cu Al Cu Cu Cu Al Cu Cu Cu Al Cu Cu Cu Al Cu Cu Cu Al Cu Cu Cu Al Cu Cu Cu Al Cu Cu Cu Al Cu Cu Cu Al Cu Cu Cu Al Cu Cu Cu Al Cu Cu Cu Al Cu Cu Cu Al", "substrate_atoms": 35, "positions_from_the_learned_potential_A": [[-10.63, 0.02, 6.51], [-12.41, 2.52, 8.12], [-14.19, 0.0, 9.84], [-12.43, 2.51, 11.53], [-14.46, 5.02, 13.21], [-13.04, 2.5, 14.89], [-14.86, 5.02, 16.58], [-7.08, 0.02, 6.51], [-8.86, 2.52, 8.12], [-10.64, 0.0, 9.84], [-8.88, 2.51, 11.53], [-10.78, 5.02, 13.21], [-9.56, 2.51, 15.3], [-11.44, 5.02, 16.44], [-3.53, 0.02, 6.51], [-5.31, 2.52, 8.12], [-7.09, 0.0, 9.84], [-5.33, 2.51, 11.53], [-7.22, 5.02, 13.23], [-5.97, 2.5, 15.36], [-7.83, 5.02, 16.49], [-17.73, 0.02, 6.51], [-1.76, 2.52, 8.12], [-3.54, 0.0, 9.84], [-1.78, 2.51, 11.53], [-3.72, 5.01, 13.22], [-2.34, 2.5, 15.25], [-4.17, 5.01, 16.48], [-14.18, 0.02, 6.51], [-15.96, 2.52, 8.12], [-17.75, 0.0, 9.84], [-15.98, 2.51, 11.53], [-0.25, 5.02, 13.17], [-16.56, 2.5, 14.87], [-0.53, 5.01, 16.46], [-2.23, 2.51, 29.39], [-0.01, 1.26, 29.39], [-0.01, 3.76, 29.39], [-2.23, 5.02, 29.49], [-17.0, 5.02, 27.29], [-1.47, 1.25, 27.3], [-1.47, 3.77, 27.3], [-17.01, 2.51, 27.3], [-2.23, 2.51, 25.21], [-0.01, 1.26, 25.21], [-0.01, 3.76, 25.21], [-2.23, 5.02, 25.21], [-17.02, 5.02, 23.12], [-1.47, 1.26, 23.12], [-1.47, 3.76, 23.12], [-17.02, 2.51, 23.13], [-2.25, 2.51, 21.0], [-0.01, 1.27, 20.99], [-0.01, 3.74, 20.99], [-2.17, 5.02, 21.08], [-16.95, 5.02, 19.02], [-1.47, 1.28, 18.89], [-1.47, 3.74, 18.89], [-16.97, 2.5, 18.37], [-6.67, 2.51, 29.39], [-4.45, 1.26, 29.39], [-4.44, 3.76, 29.39], [-6.67, 5.02, 29.49], [-3.69, 5.02, 27.29], [-5.91, 1.25, 27.3], [-5.91, 3.77, 27.3], [-3.69, 2.51, 27.3], [-6.67, 2.51, 25.21], [-4.45, 1.26, 25.21], [-4.45, 3.76, 25.21], [-6.66, 5.02, 25.21], [-3.7, 5.02, 23.11], [-5.9, 1.26, 23.11], [-5.91, 3.76, 23.11], [-3.69, 2.51, 23.12], [-6.68, 2.51, 20.94], [-4.46, 1.28, 21.02], [-4.46, 3.74, 21.02], [-6.62, 0.0, 21.04], [-3.62, 5.02, 19.13], [-5.91, 1.24, 18.8], [-5.9, 3.78, 18.81], [-3.7, 2.51, 18.66], [-11.1, 2.51, 29.39], [-8.88, 1.26, 29.39], [-8.88, 3.76, 29.39], [-11.1, 5.02, 29.49], [-8.12, 5.02, 27.29], [-10.35, 1.25, 27.3], [-10.35, 3.77, 27.3], [-8.13, 2.51, 27.3], [-11.11, 2.51, 25.21], [-8.89, 1.26, 25.21], [-8.89, 3.76, 25.21], [-11.1, 5.02, 25.21], [-8.13, 5.02, 23.12], [-10.34, 1.26, 23.11], [-10.35, 3.76, 23.11], [-8.12, 2.51, 23.13], [-11.13, 2.51, 20.94], [-8.9, 1.29, 21.05], [-8.9, 3.73, 21.05], [-11.07, 5.02, 21.01], [-8.16, 5.02, 19.16], [-10.32, 1.27, 18.85], [-10.32, 3.75, 18.85], [-8.1, 2.51, 18.67], [-15.54, 2.51, 29.39], [-13.32, 1.26, 29.39], [-13.32, 3.76, 29.39], [-15.54, 5.02, 29.49], [-12.56, 5.02, 27.29], [-14.79, 1.25, 27.3], [-14.78, 3.77, 27.3], [-12.57, 2.51, 27.3], [-15.54, 2.51, 25.21], [-13.33, 1.26, 25.21], [-13.33, 3.76, 25.21], [-15.54, 5.02, 25.21], [-12.56, 5.02, 23.13], [-14.78, 1.25, 23.15], [-14.78, 3.77, 23.15], [-12.55, 2.51, 23.13], [-15.57, 2.51, 21.1], [-13.31, 1.27, 21.07], [-13.31, 3.75, 21.07], [-15.53, 5.02, 21.11], [-12.6, 5.02, 19.04], [-14.78, 1.3, 19.09], [-14.78, 3.72, 19.09], [-12.6, 2.5, 18.42]], "relaxed_positions_A": [[-10.63, 0.02, 6.51], [-12.41, 2.52, 8.12], [-14.19, 0.0, 9.84], [-12.43, 2.51, 11.53], [-14.21, 5.02, 13.29], [-12.39, 2.51, 15.05], [-14.17, 5.02, 16.78], [-7.08, 0.02, 6.51], [-8.86, 2.52, 8.12], [-10.64, 0.0, 9.84], [-8.88, 2.51, 11.53], [-10.62, 5.02, 13.27], [-8.84, 2.51, 15.08], [-10.61, 5.02, 16.79], [-3.53, 0.02, 6.51], [-5.31, 2.52, 8.12], [-7.09, 0.0, 9.84], [-5.33, 2.51, 11.53], [-7.05, 5.02, 13.28], [-5.29, 2.51, 15.33], [-7.14, 5.02, 16.71], [-17.73, 0.02, 6.51], [-1.76, 2.52, 8.12], [-3.54, 0.0, 9.84], [-1.78, 2.51, 11.53], [-3.53, 5.02, 13.3], [-1.77, 2.51, 15.36], [-3.56, 5.02, 16.79], [-14.18, 0.02, 6.51], [-15.96, 2.52, 8.12], [-17.75, 0.0, 9.84], [-15.98, 2.51, 11.53], [-0.01, 5.02, 13.3], [-15.97, 2.51, 15.14], [0.06, 5.02, 16.74], [-2.2, 2.51, 29.73], [0.02, 1.26, 29.73], [0.02, 3.76, 29.74], [-2.2, 5.02, 29.83], [-16.97, 5.02, 27.64], [-1.44, 1.25, 27.64], [-1.44, 3.78, 27.64], [-16.98, 2.51, 27.65], [-2.2, 2.51, 25.55], [0.02, 1.26, 25.55], [0.02, 3.76, 25.55], [-2.2, 5.02, 25.56], [-16.99, 5.02, 23.44], [-1.42, 1.26, 23.44], [-1.42, 3.76, 23.44], [-16.97, 2.51, 23.43], [-2.22, 2.51, 21.26], [-0.01, 1.28, 21.29], [-0.01, 3.74, 21.29], [-2.17, 5.02, 21.39], [-16.87, 5.02, 19.37], [-1.42, 1.25, 19.11], [-1.42, 3.77, 19.11], [-16.93, 2.51, 18.9], [-6.64, 2.51, 29.73], [-4.42, 1.26, 29.73], [-4.41, 3.76, 29.74], [-6.64, 5.02, 29.83], [-3.66, 5.02, 27.64], [-5.88, 1.25, 27.64], [-5.88, 3.78, 27.64], [-3.66, 2.51, 27.65], [-6.64, 2.51, 25.55], [-4.42, 1.26, 25.55], [-4.42, 3.76, 25.55], [-6.63, 5.02, 25.56], [-3.66, 5.02, 23.45], [-5.87, 1.25, 23.43], [-5.87, 3.77, 23.43], [-3.64, 2.51, 23.43], [-6.67, 2.51, 21.21], [-4.46, 1.29, 21.35], [-4.46, 3.73, 21.35], [-6.63, -0.0, 21.32], [-3.63, 5.02, 19.48], [-5.82, 1.25, 19.1], [-5.82, 3.77, 19.1], [-3.63, 2.51, 19.01], [-11.07, 2.51, 29.73], [-8.85, 1.26, 29.73], [-8.85, 3.76, 29.74], [-11.08, 5.02, 29.83], [-8.09, 5.02, 27.64], [-10.32, 1.25, 27.64], [-10.32, 3.78, 27.64], [-8.1, 2.51, 27.65], [-11.08, 2.51, 25.55], [-8.86, 1.26, 25.55], [-8.86, 3.76, 25.55], [-11.07, 5.02, 25.56], [-8.09, 5.02, 23.44], [-10.3, 1.25, 23.47], [-10.3, 3.77, 23.47], [-8.07, 2.51, 23.44], [-11.11, 2.51, 21.37], [-8.86, 1.28, 21.37], [-8.86, 3.74, 21.37], [-11.08, 5.02, 21.41], [-8.13, 5.02, 19.34], [-10.31, 1.29, 19.35], [-10.31, 3.73, 19.35], [-8.1, 2.51, 18.82], [-15.51, 2.51, 29.73], [-13.29, 1.26, 29.73], [-13.29, 3.76, 29.74], [-15.51, 5.02, 29.83], [-12.53, 5.02, 27.64], [-14.76, 1.25, 27.64], [-14.75, 3.78, 27.64], [-12.54, 2.51, 27.65], [-15.51, 2.51, 25.55], [-13.3, 1.26, 25.55], [-13.3, 3.76, 25.55], [-15.51, 5.02, 25.56], [-12.55, 5.02, 23.45], [-14.74, 1.26, 23.46], [-14.74, 3.76, 23.46], [-12.53, 2.51, 23.46], [-15.55, 2.51, 21.34], [-13.3, 1.27, 21.33], [-13.3, 3.75, 21.33], [-15.5, 5.02, 21.42], [-12.49, 5.02, 19.29], [-14.72, 1.28, 19.3], [-14.72, 3.74, 19.3], [-12.49, 2.51, 18.57]], "largest_force_eV_per_A": 0.078}, "run_times": ["structure search with the learned potential PET-MAD and D3 (131 atoms): 183 s on 16 vCPUs (AMD EPYC).", "r²SCAN+rVV10 relaxation of a slab in our DFT code, 3 runs (35 to 131 atoms): 135 to 1,828 s each on 16 vCPUs (AMD EPYC).", "r²SCAN+rVV10 single point of a slab in our DFT code, 3 runs (35 to 131 atoms): 43 to 381 s each on 16 vCPUs (AMD EPYC)."]}